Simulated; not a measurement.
{"formula": "C3H9B3Cl9N3Si3", "space_group": "R3c", "property": "refractive index and optical absorption", "method": {"name": "r²SCAN+rVV10 by independent particles, moved to HSE06's gap, without excitons, local fields, phonons or spin–orbit coupling", "program": "dft", "known_error": "In our tests on three crystals of molecules or rare-gas atoms the refractive index was 6 to 9% too high, partly because their relaxed cells are denser than the measured ones."}, "notes": ["The onsets rest on HSE06's gap, which is too narrow in such crystals, and leave out excitons, which lower a real edge and so take back much of that error, or reverse it. In our two tests, that gap lay 0.3 and 0.4 eV above the measured edge of absorption.", "The remaining notes are on the crystal's structure and ground state.", "In a crystal of molecules, the gap in r²SCAN+rVV10 was typically 35 to 45% narrower than by G₀W₀ in our tests."], "structure": {"cell": {"a": 16.806, "c": 11.931}, "sites": [["Si", "18b", 0.0162, 0.2253, 0], ["B", "18b", 0.002, 0.0873, 0.8501], ["C", "18b", 0.0043, 0.1825, 0.8564], ["N", "18b", 0.0846, 0.002, 0.3493], ["H", "18b", 0.0627, 0.2362, 0.8098], ["H", "18b", 0.1455, 0.0038, 0.3509], ["H", "18b", 0.1553, 0.4303, 0.4891], ["Cl", "18b", 0.029, 0.3534, 0.007], ["Cl", "18b", 0.0967, 0.5355, 0.2403], ["Cl", "18b", 0.1947, 0.4338, 0.7629]], "relaxed_in": "r²SCAN+rVV10", "starting_structure": "a measured one from the Crystallography Open Database"}, "values": {"refractive_index_at_long_wavelengths": 1.66, "electronic_permittivity": 2.77, "refractive_index_at_589_nm": 1.68, "refractive_index_at_589_nm_by_polarisation": {"across c": 1.71, "along c": 1.63}, "birefringence_at_long_wavelengths": 0.08, "birefringence_at_589_nm": 0.085, "abbe_number": 49, "onset_of_direct_absorption_at_1_per_μm_eV": 6.55, "onset_above_band_gap_eV": 0.23, "onset_of_direct_absorption_at_10_per_μm_eV": 6.61, "direct_absorption_at_589_nm_per_μm": 0, "efficiency_of_an_ideal_solar_cell_0.5_μm_thick_by_direct_absorption_percent": 0.0}, "ground_state": {"method": "r²SCAN+rVV10", "program": "dft", "energy_above_hull_meV_per_atom": 59, "magnetic_order": "none"}, "notes_on_the_results": {"notes": ["Every transition is moved up by 0.87 eV, which makes the least direct gap 6.33 eV, as in HSE06. That is also its band gap, to within 0.02 eV.", "The transition across r²SCAN+rVV10's least direct gap, at Γ, is forbidden or nearly so: its Kane energy 2|p|²/m is under 0.01 eV. The first transition at that point whose mean Kane energy is 1 eV or more lies 0.40 eV higher.", "The polarisations' onsets lie close together: their spread, from where one reaches 1 per μm to where all do, is 0.06 eV.", "Up to 13 eV, the mean ε₂, smoothed by 0.1 eV, has peaks of 1.6 at 6.8 eV, 2.1 at 7.9 eV and 5.6 at 11.2 eV.", "The remaining notes are on the crystal's structure and ground state.", "Its volume ends 7% smaller than in the measured structure from which it began. The calculation leaves out thermal and zero-point expansion."]}, "run_times": {"this_property": ["HSE06 single point (60 atoms, 2×2×2 k-mesh): 61 s on 32 vCPUs (Intel Xeon).", "r²SCAN+rVV10 single point with independent-particle optics (60 atoms, 3×3×3 k-mesh, 317 bands, k·p interpolation between the k-points): 44 s on 16 vCPUs (AMD EPYC).", "r²SCAN+rVV10 single point with independent-particle optics (60 atoms, 3×3×3 k-mesh, 1 k-point for the optics, 120 empty bands): 82 s on 16 vCPUs (Intel Xeon).", "Together these used 66 vCPU-minutes."]}}